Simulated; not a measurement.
{"formula": "SrGaWO5", "space_group": "C2/c", "property": "lattice thermal conductivity", "of": {"temperature_K": 300}, "method": {"name": "harmonic phonons by finite displacements in r²SCAN+U", "program": "Our DFT code for the forces and phonopy 4.13 for the interpolation, with our own scripts for the force constants and sums", "known_error": "In our tests of r²SCAN, 11 of 136 crystals with a measured structure had an imaginary mode, and in 7 crystals whose lowest mode was at 20i to 73i cm⁻¹, VASP's lay within 9 cm⁻¹ of it."}, "notes": ["Wavevectors q are in the reciprocal axes of the conventional cell. After ≡ comes the shortest equivalent one.", "The values leave out spin–orbit coupling.", "The remaining notes are on the crystal's structure and ground state.", "The gap in r²SCAN+U may be too narrow, but a U on Mo or W can also open a gap in a crystal that is really a metal.", "The magnetic orders were compared without spin–orbit coupling, which is strong on W, and can change which is lowest.", "r²SCAN+U can choose the wrong magnetic order, or give one to a crystal that really has none.", "A U can give moments to a compound with one d electron that really has none, as it does the metal SrVO₃, and VO₂, whose ions really pair."], "caution": "The crystal's structure or ground state is in some doubt; see the notes after the results.", "values": {"conductivity_W_per_m_K": null}, "structure": {"cell": {"a": 6.904, "b": 9.228, "c": 7.52, "beta": 114.71}, "sites": [["Sr", "4e", 0, 0.3258, 0.25], ["Ga", "4e", 0, 0.6898, 0.25], ["W", "4a", 0, 0, 0], ["O", "4e", 0, 0.0573, 0.25], ["O", "8f", 0.0937, 0.2046, 0.5949], ["O", "8f", 0.2046, 0.4408, 0.9053]], "relaxed_in": "r²SCAN+U (U = 3 eV on W)", "starting_structure": "a calculated one from the Alexandria database"}, "ground_state": {"method": "r²SCAN+U", "program": "our DFT code", "energy_above_hull_meV_per_atom": 64, "magnetic_order": "antiferromagnetic"}, "notes_on_the_results": {"notes": ["No conductivity was calculated, since the Boltzmann equation needs every phonon to be real.", "There are imaginary modes at 2 of the 6 wavevectors that were calculated. The lowest calculated mode is 170i cm⁻¹ at the zone-boundary point q = (1, 0, 0) ≡ (0, 1, 0). It has 88% of its kinetic energy on O, and moves the atoms mostly along a. O moves furthest. So the crystal would distort at 0 K, unless zero-point motion prevents it. Heat can make such a structure stable, which harmonic phonons can't show.", "The remaining notes are on the crystal's structure and ground state.", "The lowest calculated mixture of competing phases rests on the fitted energy of W, with which that metal's compounds are usually off by 0.1 eV for each of its atoms, and seldom by over 0.3. Alloys and other metal-rich compounds of W are left out in r²SCAN+U, and one of them might lower the mixture."]}, "run_times": {"this_property": ["Our DFT code, r²SCAN+U single point, 122 runs (spin-polarised): from 45 s (32 atoms, 64 k-points) to 3.4 min (64 atoms, 32 k-points) on 16 vCPUs, summing to 4.1 h.", "Our DFT code, PBEsol+U single point, 2 runs (32 atoms, 24 k-points, spin-polarised): 19 to 31 s each on 4 vCPUs (AMD EPYC).", "Our DFT code, PBEsol+U single point (32 atoms, 90 k-points, spin-polarised): 20 s on 16 vCPUs (AMD EPYC).", "Our DFT code, PBEsol+U search for the lowest filling of the orbitals (32 atoms, 8 k-points, spin-polarised, light settings): 2.4 min on 4 vCPUs (AMD EPYC).", "Our DFT code, PBEsol+U relaxation (32 atoms, 24 k-points, spin-polarised, 7 steps): 20 s on 16 vCPUs (AMD EPYC).", "Our DFT code, PBEsol+U single point with band energies, 3 runs (32 atoms, 90 k-points, spin-polarised): from 29 s (bands at 43 k-points) to 41 s (bands at 71 k-points) on 16 vCPUs (AMD EPYC), summing to 99 s.", "Our DFT code, PBEsol+U DFPT permittivity and Born charges with their ground state (32 atoms, 40 k-points, further k-points of its own for the field's response, spin-polarised): 3.4 min on 16 vCPUs (AMD EPYC).", "phonopy, phonon spectrum and thermal properties from given force constants (16 atoms): 4 s on 4 vCPUs (AMD EPYC).", "phonopy, phonon density of states from given force constants (16 atoms): 3 s on 4 vCPUs (AMD EPYC).", "Together these used 68 vCPU-hours."]}}